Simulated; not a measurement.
{"material": "amorphous SiO₂/largely crystalline HfO₂ with an oxide layer of 75% Ta and 25% In", "family": "dipole layers between amorphous silica and largely crystalline hafnia", "design": {"dopant": "In", "codopant": "Ta", "share": 75}, "added_cations_1e14_per_cm2": {"In": 1.81, "Ta": 5.44}, "method": "Learned potentials made this structure. NEP89 quenched the two films, and PET-MAD relaxed them, and then, with every mass set to 25 u, melted the middle of the stack at 5000 K, held it at 3200 K for 4.5 ps, cooled it to 1400 K in 9 ps and then to 100 K, and relaxed it. r²SCAN at 500 eV (PAW, Γ point, dipole correction) then relaxed it for up to 12 steps, towards 0.12 eV/Å. Atoms tagged 0 stayed where the potentials put them, and those tagged 2 moved as one body. The undoped stacks' and crystalline oxides' values were calculated beforehand in the DFT code, with the same PAW files. A threshold shift is the vacuum step of a blank, which is the same stack with a layer of HfO₂, less this stack's.", "check_against_measurements": "This method missed its check: for six elements, differences between mean shifts were 0.32 V off, where 0.25 was allowed and predicting no change gives 0.44. That supports a large change's direction, and not its size. The other quantities are unchecked. No measured shift was compared for In.", "limits": "There is no silicon channel, gate metal or fixed charge, and the layer was put at the interface by hand. The potentials have no explicit long-range electrostatics. PET-MAD's energies favour large dipoles more than r²SCAN's do, so it probably exaggerates differences between layers. The slab's free faces can set its gap. The melt's height is fixed by an assumed volume for each oxide, which the added thickness mostly repeats.", "note": "This is one small glass. Its step scatters from glass to glass by 0.6 to 1.2 V, depending on the layer, so only the mean of many is a prediction. A state's shares are as the DFT code divides it among the atoms, and another division would give other shares.", "zero_of_the_shifts": "The blank only adds HfO₂ to HfO₂, which should shift nothing, yet its vacuum step lies 0.26 ± 0.05 V from that of the stack with no layer, for an unknown cause. So the zero of these shifts is unsure by about that much, and those from the blank were mostly more negative than the measured ones. This layer's mean shift is negative from the blank and positive from the stack with no layer, so the calculation doesn't show which way it moves a threshold.", "threshold_shift_of_all_cells_V": {"mean": -0.148, "standard_error": 0.063, "cells": 125, "mean_from_the_stack_with_no_layer": 0.108}, "r2SCAN": {"vacuum_step_hafnia_less_silica_eV": -0.713, "slab_gap_eV": 3.464, "highest_filled_state_shares": {"O": 0.95, "Si": 0.0, "Hf": 0.05, "Ta": 0.0, "In": 0.0}, "lowest_empty_state_shares": {"O": 0.46, "Si": 0.01, "Hf": 0.04, "Ta": 0.19, "In": 0.29}, "threshold_shift_V": -0.872, "largest_force_left_eV_per_angstrom": 0.075, "dopants": {"In": {"effective_coordination_number": 4.53, "oxygen_bond_angstrom": 2.118, "share_of_its_oxygens_on_Si": 0.11, "share_of_its_oxygens_on_Hf": 0.78}, "Ta": {"effective_coordination_number": 5.15, "oxygen_bond_angstrom": 1.95, "share_of_its_oxygens_on_Si": 0.12, "share_of_its_oxygens_on_Hf": 0.64}}, "Si_O_Si_bridges": 46, "oxygens_on_one_Si": 4, "O_O_bonds": 0}, "structure_from_the_learned_potentials": {"cell_angstrom": [10.5, 10.5, 30.0], "elements": "O O Si O O O O Si O O O Si O O O Si O Si Si O O O O O O O Si O Si Si O O O Si O O Si O Si O Si O O O O Si O O Si O Si O O O O Si O O Si O O Si Si O O Si Si O Si Si O O O Hf O Hf O Hf Hf Hf Hf Hf O O O O O Hf O O O O O O O Hf O Hf O Hf O Hf O O Hf O Hf O Hf O O O Hf O O O O Hf O O O O O Hf O Hf Hf O O O Hf O Hf O O O O Hf O Hf O O O O Ta O O O O O O O O Ta Ta O O Ta In O Ta O O In O Ta O O O O", "tags": "01110110011110011111010011011001010100000110011000001100011110110000110111122212122222121112121122212221112212111122212212121121121111112222212111111111111111111111111111", "positions_angstrom": [[8.967, 6.445, 8.449], [8.628, 8.118, 13.085], [1.246, 3.386, 12.093], [5.093, 6.703, 10.049], [9.405, 0.626, 8.335], [8.158, 5.576, 12.662], [9.139, 4.812, 10.476], [9.169, 3.607, 6.58], [5.308, 5.463, 5.621], [7.46, 0.667, 12.963], [6.188, 7.271, 12.466], [7.767, 7.096, 12.194], [3.752, 7.831, 11.975], [7.286, 8.563, 8.213], [1.901, 3.538, 7.862], [0.92, 0.32, 12.055], [10.152, 10.236, 12.84], [2.012, 4.334, 9.247], [9.729, 10.415, 9.723], [2.95, 9.416, 9.976], [4.008, 9.13, 7.702], [3.586, 4.735, 9.434], [6.119, 5.39, 8.054], [0.86, 5.498, 9.122], [4.65, 10.43, 11.672], [3.768, 6.213, 16.736], [3.455, 10.267, 8.697], [8.333, 2.905, 12.065], [3.423, 9.353, 11.527], [6.698, 5.622, 6.502], [3.082, 10.198, 5.54], [0.624, 0.288, 10.454], [2.336, 0.606, 7.873], [9.74, 9.025, 13.83], [7.866, 4.524, 6.155], [1.141, 1.84, 12.55], [9.377, 0.523, 6.708], [7.292, 7.122, 6.146], [1.704, 3.716, 6.259], [3.676, 7.601, 5.406], [1.979, 0.696, 6.278], [2.207, 9.919, 12.422], [4.498, 3.212, 14.038], [3.804, 6.419, 7.586], [4.608, 0.813, 9.22], [4.026, 3.753, 12.589], [6.418, 1.768, 10.767], [8.884, 2.026, 6.256], [8.414, 7.812, 9.123], [9.402, 3.874, 8.165], [4.685, 5.792, 8.777], [0.396, 0.261, 6.131], [1.494, 3.423, 10.486], [5.816, 10.171, 15.011], [2.661, 4.949, 5.696], [9.754, 5.168, 9.07], [0.123, 4.007, 5.898], [8.605, 0.485, 10.709], [7.748, 1.482, 11.595], [3.59, 3.569, 16.983], [7.912, 7.394, 10.609], [7.172, 8.71, 6.579], [8.991, 4.373, 11.995], [4.126, 2.556, 11.463], [8.358, 9.813, 6.21], [4.127, 9.036, 6.085], [3.829, 6.07, 6.003], [2.122, 2.226, 5.702], [4.901, 6.711, 11.67], [4.9, 1.281, 10.776], [5.762, 9.239, 5.913], [9.647, 8.828, 9.425], [7.406, 6.932, 20.965], [4.175, 3.333, 19.15], [9.767, 1.432, 18.303], [3.803, 9.4, 23.059], [0.302, 5.519, 24.539], [2.05, 1.564, 24.162], [2.08, 5.168, 17.26], [7.299, 4.156, 23.069], [5.619, 5.94, 20.532], [2.052, 6.816, 24.167], [9.042, 5.566, 22.588], [7.304, 7.964, 24.594], [9.039, 0.316, 22.576], [0.301, 7.962, 24.59], [3.952, 9.606, 20.892], [0.301, 4.153, 23.064], [7.415, 9.635, 20.995], [0.01, 5.123, 18.537], [5.374, 7.375, 18.895], [5.554, 8.286, 22.778], [2.035, 6.956, 18.6], [2.05, 5.565, 22.584], [8.948, 3.273, 19.59], [9.533, 10.122, 17.151], [7.299, 2.711, 24.592], [7.301, 9.402, 23.059], [9.048, 3.04, 22.776], [8.954, 5.194, 20.453], [9.05, 8.286, 22.775], [0.3, 9.401, 23.061], [7.296, 0.269, 24.534], [9.83, 8.066, 17.06], [8.908, 8.152, 20.414], [10.402, 9.554, 20.999], [9.047, 1.565, 24.162], [5.549, 3.039, 22.778], [3.489, 8.294, 19.217], [5.552, 5.568, 22.586], [2.056, 9.726, 19.175], [10.451, 6.859, 20.748], [0.505, 3.111, 19.071], [8.512, 4.0, 17.154], [3.803, 0.266, 24.532], [2.053, 3.036, 22.773], [0.301, 2.709, 24.585], [9.241, 0.657, 20.398], [5.548, 0.316, 22.574], [3.802, 7.961, 24.59], [7.139, 4.446, 20.958], [2.051, 8.286, 22.775], [8.918, 9.62, 18.986], [5.553, 6.815, 24.172], [5.966, 2.593, 17.714], [2.365, 0.633, 20.426], [5.549, 1.562, 24.162], [8.619, 6.63, 18.935], [4.164, 4.322, 20.898], [0.293, 0.269, 24.532], [5.744, 0.227, 20.382], [10.465, 4.212, 12.615], [1.723, 5.952, 20.457], [5.667, 8.137, 16.412], [3.157, 8.885, 16.84], [0.524, 1.613, 20.593], [7.298, 5.519, 24.55], [9.05, 6.816, 24.171], [3.798, 2.708, 24.592], [3.801, 4.153, 23.066], [2.048, 0.314, 22.579], [0.373, 4.316, 20.944], [3.801, 5.518, 24.541], [2.376, 1.958, 18.849], [4.749, 9.786, 16.656], [2.341, 4.413, 19.166], [7.299, 1.366, 19.699], [0.877, 10.422, 16.471], [0.515, 8.256, 14.342], [5.472, 4.947, 18.697], [5.76, 4.802, 15.92], [5.087, 10.029, 18.488], [2.469, 4.106, 12.824], [5.624, 6.365, 17.165], [9.321, 6.124, 17.231], [4.689, 5.175, 12.164], [0.629, 6.079, 16.197], [7.908, 2.509, 18.036], [2.101, 1.57, 16.772], [7.583, 6.392, 16.609], [5.129, 3.117, 15.846], [1.011, 3.302, 17.012], [3.556, 6.913, 20.695], [1.297, 8.178, 16.208], [4.328, 1.654, 20.329], [7.336, 0.611, 14.817], [4.02, 1.076, 16.145], [8.906, 9.842, 15.052], [6.778, 2.353, 15.071], [7.918, 0.876, 16.767]]}, "structure_after_r2SCAN": {"cell_angstrom": [10.5, 10.5, 30.0], "elements": "O O Si O O O O Si O O O Si O O O Si O Si Si O O O O O O O Si O Si Si O O O Si O O Si O Si O Si O O O O Si O O Si O Si O O O O Si O O Si O O Si Si O O Si Si O Si Si O O O Hf O Hf O Hf Hf Hf Hf Hf O O O O O Hf O O O O O O O Hf O Hf O Hf O Hf O O Hf O Hf O Hf O O O Hf O O O O Hf O O O O O Hf O Hf Hf O O O Hf O Hf O O O O Hf O Hf O O O O Ta O O O O O O O O Ta Ta O O Ta In O Ta O O In O Ta O O O O", "tags": "01110110011110011111010011011001010100000110011000001100011110110000110111122212122222121112121122212221112212111122212212121121121111112222212111111111111111111111111111", "positions_angstrom": [[8.967, 6.445, 8.449], [8.622, 8.095, 13.046], [1.236, 3.363, 12.085], [5.083, 6.68, 10.064], [9.405, 0.626, 8.335], [8.145, 5.552, 12.64], [9.136, 4.783, 10.468], [9.169, 3.607, 6.58], [5.308, 5.463, 5.621], [7.432, 0.63, 13.006], [6.174, 7.239, 12.469], [7.75, 7.072, 12.178], [3.735, 7.805, 11.975], [7.286, 8.563, 8.213], [1.901, 3.538, 7.862], [0.906, 0.288, 12.069], [10.17, 10.192, 12.894], [2.01, 4.331, 9.248], [9.715, 10.413, 9.731], [2.948, 9.409, 9.97], [4.008, 9.13, 7.702], [3.584, 4.731, 9.422], [6.119, 5.39, 8.054], [0.86, 5.498, 9.122], [4.654, 10.397, 11.662], [3.66, 6.044, 16.816], [3.455, 10.267, 8.697], [8.334, 2.875, 12.079], [3.42, 9.33, 11.522], [6.698, 5.622, 6.502], [3.082, 10.198, 5.54], [0.611, 0.262, 10.466], [2.336, 0.606, 7.873], [9.724, 8.962, 13.852], [7.866, 4.524, 6.155], [1.106, 1.819, 12.532], [9.377, 0.523, 6.708], [7.292, 7.122, 6.146], [1.704, 3.716, 6.259], [3.676, 7.601, 5.406], [1.979, 0.696, 6.278], [2.21, 9.907, 12.419], [4.462, 3.115, 14.053], [3.804, 6.419, 7.586], [4.608, 0.813, 9.22], [4.018, 3.705, 12.617], [6.42, 1.738, 10.796], [8.884, 2.026, 6.256], [8.414, 7.812, 9.123], [9.402, 3.874, 8.165], [4.685, 5.792, 8.777], [0.396, 0.261, 6.131], [1.494, 3.413, 10.479], [5.741, 9.984, 15.038], [2.661, 4.949, 5.696], [9.754, 5.168, 9.07], [0.123, 4.007, 5.898], [8.598, 0.461, 10.738], [7.738, 1.444, 11.646], [3.477, 3.385, 17.037], [7.891, 7.381, 10.595], [7.172, 8.71, 6.579], [8.983, 4.346, 11.989], [4.12, 2.53, 11.464], [8.358, 9.813, 6.21], [4.127, 9.036, 6.085], [3.829, 6.07, 6.003], [2.122, 2.226, 5.702], [4.882, 6.675, 11.687], [4.901, 1.258, 10.784], [5.762, 9.239, 5.913], [9.642, 8.826, 9.426], [7.322, 6.718, 21.033], [4.08, 3.134, 19.216], [9.65, 1.239, 18.347], [3.71, 9.191, 23.122], [0.208, 5.31, 24.602], [1.957, 1.354, 24.226], [1.971, 4.974, 17.334], [7.205, 3.947, 23.132], [5.527, 5.745, 20.605], [1.958, 6.607, 24.23], [8.948, 5.357, 22.65], [7.21, 7.755, 24.657], [8.946, 0.106, 22.639], [0.208, 7.752, 24.653], [3.87, 9.396, 20.948], [0.207, 3.944, 23.128], [7.323, 9.435, 21.054], [-0.081, 4.922, 18.602], [5.304, 7.191, 18.979], [5.461, 8.076, 22.841], [1.922, 6.76, 18.658], [1.957, 5.356, 22.647], [8.852, 3.052, 19.664], [9.424, 9.929, 17.203], [7.205, 2.502, 24.655], [7.207, 9.193, 23.122], [8.954, 2.83, 22.838], [8.856, 4.986, 20.525], [8.957, 8.077, 22.838], [0.206, 9.192, 23.124], [7.202, 0.06, 24.596], [9.708, 7.868, 17.1], [8.815, 7.947, 20.461], [10.3, 9.356, 21.061], [8.953, 1.356, 24.224], [5.456, 2.83, 22.841], [3.397, 8.085, 19.266], [5.459, 5.359, 22.649], [1.97, 9.51, 19.248], [10.357, 6.656, 20.81], [0.402, 2.9, 19.125], [8.407, 3.812, 17.25], [3.709, 0.057, 24.595], [1.959, 2.827, 22.836], [0.208, 2.5, 24.648], [9.143, 0.453, 20.468], [5.455, 0.107, 22.637], [3.708, 7.751, 24.653], [7.039, 4.232, 21.016], [1.958, 8.077, 22.838], [8.831, 9.428, 19.044], [5.459, 6.606, 24.235], [5.849, 2.406, 17.774], [2.274, 0.422, 20.484], [5.456, 1.353, 24.225], [8.525, 6.425, 18.996], [4.062, 4.109, 20.962], [0.2, 0.059, 24.595], [5.642, 0.007, 20.444], [10.461, 4.201, 12.6], [1.62, 5.747, 20.519], [5.556, 7.946, 16.473], [3.048, 8.72, 16.862], [0.433, 1.398, 20.637], [7.204, 5.31, 24.612], [8.956, 6.607, 24.234], [3.704, 2.499, 24.655], [3.708, 3.943, 23.129], [1.955, 0.104, 22.642], [0.275, 4.111, 21.005], [3.708, 5.309, 24.604], [2.291, 1.749, 18.908], [4.65, 9.599, 16.689], [2.24, 4.211, 19.23], [7.191, 1.168, 19.754], [0.766, 10.237, 16.555], [0.473, 8.151, 14.372], [5.369, 4.765, 18.767], [5.634, 4.625, 15.995], [4.977, 9.816, 18.531], [2.461, 4.068, 12.824], [5.517, 6.182, 17.248], [9.208, 5.897, 17.297], [4.674, 5.139, 12.189], [0.511, 5.88, 16.258], [7.8, 2.296, 18.112], [2.012, 1.368, 16.834], [7.471, 6.192, 16.674], [5.024, 2.936, 15.9], [0.916, 3.105, 17.081], [3.457, 6.711, 20.744], [1.18, 7.981, 16.27], [4.243, 1.441, 20.375], [7.246, 0.455, 14.863], [3.944, 0.915, 16.192], [8.857, 9.728, 15.07], [6.688, 2.187, 15.164], [7.794, 0.67, 16.825]]}, "run_times": ["melt and quench of 2 cells with the learned potential PET-MAD, 64 runs (170 atoms): 2,376 to 5,275 s each on 4 vCPUs (AMD EPYC, Intel Xeon).", "r²SCAN relaxation, 128 runs (170 atoms): 103 to 959 s each on 16 vCPUs (AMD EPYC, Intel Xeon).", "HSE06 single point, 4 runs (170 atoms): 453 to 756 s each on 16 vCPUs (AMD EPYC, Intel Xeon)."]}